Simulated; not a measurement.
{"formula": "Ba4OCl6", "space_group": "P6_3mc", "property": "relaxed structure and formation energy", "method": {"name": "r²SCAN+rVV10", "program": "dft", "known_error": "On compounds with a large volume per atom in our tests, it missed measured formation enthalpies by 0.06 eV per atom and volumes by 1.7% on average. Its competing phases and elements may have used any of our builds. Put on one zero, their energies agreed within 0.13 meV per atom in nine of ten, but about one magnetic run in fifty ended in another state."}, "notes": ["A learned potential took the relaxation's first steps, and DFT finished it. No distortion of lower symmetry was looked for, except any that an order of spins or orbitals brings, so the crystal may be unstable against one.", "The hull is built from a list of measured and predicted phases of these elements, in the same method. Most of those were relaxed by a learned potential and then loosely by DFT, which in a few left the potential's cell as it was.", "A label such as Ba1 counts that element's sites, in the structure's order.", "The formation energy is relative to bcc Ba, O₂ molecules and Cl₂ molecules.", "Our list of phases has no other structure of this formula, so none was compared.", "The gap of a halide in r²SCAN+rVV10 is typically 25 to 35% too narrow, by our tests."], "values": {"formation_energy_eV_per_atom": -3.053, "energy_above_hull_meV_per_atom": 0, "cohesive_energy_eV_per_atom": 4.84, "band_gap_eV": 5.07, "gap_is_direct": false, "least_direct_gap_eV": 5.17, "density_g_per_cm3": 4.01, "volume_Å3_per_atom": 29.28, "magnetic_order": "none", "dimensions_of_bonding": 3, "is_polar": true, "nearest_neighbours_Å": {"Ba–O": 2.5, "Ba–Cl": 3.12}, "neighbours": {"Ba1": "1 O at 2.50 Å and 9 Cl (3 at 3.18, 3 at 3.26 and 3 at 3.75 Å)", "Ba2": "1 O at 2.50 Å and 7 Cl at 3.12 to 3.40 Å", "O": "4 Ba at 2.50 Å", "Cl1": "4 Ba (2 at 3.12, 1 at 3.14 and 1 at 3.26 Å)", "Cl2": "6 Ba at 3.18 to 3.75 Å"}, "lowest_mixture_of_other_formulas": [{"formula": "BaCl2", "space_group": "Pnma", "share_of_atoms": 0.545, "formation_energy_eV_per_atom": -3.03, "structure_is_from": "the Materials Project"}, {"formula": "Ba2OCl2", "space_group": "Ibam", "share_of_atoms": 0.455, "formation_energy_eV_per_atom": -2.994, "structure_is_by_analogy": true}], "energy_above_that_mixture_meV_per_atom": -40}, "measured": ["Measured at an unlisted temperature: a = 9.970 Å and c = 7.490 Å (Frit et al., Acta Crystallographica B 26, 16, 1970; COD 2106314). The relaxed volume is 0.1% smaller. In the measured cell, the relaxed fractional coordinates put every atom within 0.06 Å of its measured place.", "Measured: density 3.98 g/cm³ (single crystal, directly measured density, direct density measurement).", "Measured: density 4.01 g/cm³ (single crystal, X-ray density, X-ray diffraction).", "Measured: volume 29.31 Å³/atom (diffraction)."], "structure": {"cell": {"a": 9.968, "c": 7.487}, "sites": [["Ba", "2b", "1/3", "2/3", 0], ["Ba", "6c", 0.1955, 0.8045, 0.4349], ["O", "2b", "1/3", "2/3", 0.3333], ["Cl", "6c", 0.1448, 0.8552, 0.0325], ["Cl", "6c", 0.4716, 0.5284, 0.7199]], "relaxed_in": "r²SCAN+rVV10", "before_relaxation": {"source": "a measured one from the Crystallography Open Database", "space_group": "P6_3mc", "cell": {"a": 9.97, "c": 7.49}, "sites": [["Ba", "2b", "1/3", "2/3", 0], ["Ba", "6c", 0.1955, 0.8045, 0.4366], ["O", "2b", "1/3", "2/3", 0.3391], ["Cl", "6c", 0.1456, 0.8544, 0.044], ["Cl", "6c", 0.4704, 0.5296, 0.7322]]}}, "notes_on_the_results": {"notes": ["Through its 1 O and 9 Cl, Ba1 shares faces with 9 Ba, edges with 3 Ba, and corners with 6 Ba. Through its 1 O and 7 Cl, Ba2 shares faces with 5 Ba, edges with 5 Ba, and corners with 6 Ba.", "The relaxed crystal is itself among the listed phases, one from the Materials Project, and the Materials Project or the COD lists a sample in its space group.", "No moments survive from a start with parallel spins.", "The band gap is indirect, from H to Γ. The least direct gap lies at Γ."]}, "run_times": {"relaxation_and_ground_state": ["r²SCAN+rVV10 single point (22 atoms, 3×3×3 k-mesh, spin-polarised): 39 s on 4 vCPUs (AMD EPYC).", "r²SCAN+rVV10 single point (22 atoms, 80 k-points): 13 s on 16 vCPUs (AMD EPYC).", "r²SCAN+rVV10 relaxation (22 atoms, 3×3×3 k-mesh, 5 steps): 15 s on 16 vCPUs (AMD EPYC).", "r²SCAN+rVV10 single point with band energies, 3 runs (22 atoms, 3×3×3 k-mesh): from 14 s (bands at 12 k-points) to 30 s (bands at 41 k-points) on 16 vCPUs (AMD EPYC), summing to 59 s.", "Together these used 26 vCPU-minutes."]}}